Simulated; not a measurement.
{"fragment": "cyclo[CCHCHCHCHCH]", "formula": "C6H5", "face": "Al₃Ti(110)", "about": "Part of a network of reactions for the thermal atomic layer deposition of Al3Ti on itself. The slab was cut from the crystal at rev-vdW-DF2's lattice (a = 3.833, c = 8.610 Å), and is 8.1 Å thick, with its lowest 57% of atoms held and Al outermost. In rev-vdW-DF2 it had the lowest surface energy of 23 endings of 9 low-index faces that aren't polar, each in its smallest cell, at chemical potentials midway between those of the film's equilibria with its two neighbouring solids. In rev-vdW-DF2's tests of this slab with Cl, CO and an adatom, a finer k-mesh than the energies' moved an energy of adsorption by up to 0.03 eV (1.9%), a wider cell (where the site was the same) by 0.007 eV (0.5%), and more held layers by 0.07 eV (4.5%), where the percentages are of those energies' mean size.", "method": "Plane-wave PAW DFT. rev-vdW-DF2 made the structures and vibrations, from starts that learned potentials proposed, and r²SCAN+rVV10, optB88-vdW and RPBE are single points on those structures. optB88-vdW is close kin to rev-vdW-DF2, so their agreement shows little, and RPBE has no dispersion, so it binds large fragments too weakly. A star marks what is adsorbed. Each fragment is alone in its cell on a clean face, where a film that grows is crowded and rough. Energies are electronic, with no zero-point energy unless they say so. The slab is Al66Ti18, with its lowest 48 atoms held, in a cell of 1.40 nm² by 27.5 Å, with a dipole correction. Its k-mesh is 2×2 shifted for structures and 3×3 shifted for energies, which are extrapolated from a Gaussian smearing of 0.2 eV. Each energy had a search for lower electronic states. rev-vdW-DF2's also tested for a magnet, and the other methods have spin only where it found one. Free molecules and solids were relaxed in rev-vdW-DF2 too, in cells and meshes of their own, and each method has one cutoff for them and the slab. Atoms count as bonded within 1.22 times the sum of their covalent radii plus 0.1 Å, and hollows of different stacking aren't told apart. Wavenumbers are with the slab held still, so by the reduced mass the stretch of a bond to one of its atoms is too low, by up to about half where that atom is much the lighter.", "search": "The learned potential PET-MAD relaxed 112 starts, which were made by docking it at random sites. It then tried 96 changes to the lowest. Another learned potential relaxed 144 more starts. DFT relaxed 5 of the proposed structures.", "known_errors": ["Against 9 binding energies of H, O and small molecules on Ru, Rh and Ir, derived from measurements, the mean absolute error was 0.33 eV (29% of the mean size) in rev-vdW-DF2, 0.49 (43%) in r²SCAN+rVV10, 0.33 (29%) in optB88-vdW and 0.29 (25%) in RPBE. In rev-vdW-DF2, all of them were too strong. RPBE's error is mostly that of NH₃ and two alkanes, which it binds too weakly or not at all. In rev-vdW-DF2, 7 differences between them of over 0.2 eV (0.61 on average) were 25% off, and 100% had the right sign. So rev-vdW-DF2 missed our pass mark (0.2 eV and 25%, with differences under 50% off and 85% right in sign). Trends between faces are barely tested. No measured case had a halogen, a precursor or a large ligand, or was on Mo or a compound.", "A random 75 early fragments were searched again, about three times as hard and from another seed. In rev-vdW-DF2 that found a state over 0.1 eV lower (3% of a mean formation energy) in 6 of them, by at most 0.8 eV. The larger ones among them had had about 50 to 65 starts on PET-MAD, where later ones have 112."], "first_starts_that_became_something_else_on_PET-MAD": {"cyclo[CCHCCHCHCH]* + H*": 3, "cyclo[CCCHCHCHCH]* + H*": 1}, "formation_energy_eV": {"reaction": "6 CH4(g) → cyclo[CCHCHCHCHCH]* + 9.5 H2(g)", "rev-vdW-DF2": 6.46, "r²SCAN+rVV10": 7.37, "optB88-vdW": 6.31, "RPBE": 7.76, "range": "1.45 eV, 21% of their mean size (1.06 eV without RPBE)", "signs": "agree"}, "in_rev-vdW-DF2": {"bonded": "C to 2 Al", "bonds_to_the_slab_Å": {"C1–Al(s)": [2.07, 2.32]}, "own_bonds_Å": {"C1–C2": 1.42, "C2–C4": 1.4, "C4–C6": 1.4, "C6–C8": 1.4, "C1–C10": 1.42, "C8–C10": 1.39}, "bader_charge_e": -0.89, "bader_charges_e": {"C1": -0.88, "C2": -0.06, "C4": -0.02, "C6": -0.01, "C8": -0.01, "C10": -0.03}, "work_function_eV": {"clean": 4.3, "with_it": 3.9}, "largest_move_of_a_slab_atom_Å": 0.14, "wavenumbers_cm-1": "42 52 75 139 166 171 374 407 608 625 683 712 836 912 959 980 982 994 1034 1062 1153 1175 1278 1323 1408 1449 1542 1558 3028 3029 3073 3081 3096", "structure_Å": "C1 0.00 0.00 1.78; C2 0.43 1.19 2.42; H3 0.26 2.15 1.93; C4 1.06 1.17 3.67; H5 1.38 2.11 4.13; C6 1.28 -0.04 4.32; H7 1.79 -0.06 5.28; C8 0.86 -1.24 3.72; H9 1.04 -2.19 4.22; C10 0.24 -1.21 2.48; H11 -0.08 -2.16 2.02; Al(s) -1.24 0.04 0.12; Al(s) 1.50 0.06 0.02"}, "run_times": ["a search for a fragment's poses with the learned potential PET-MAD (95 atoms): 756 s on 16 vCPUs (AMD EPYC).", "relaxations with a learned potential, and not DFT (95 atoms): 38 s on one shared H100.", "rev-vdW-DF2 relaxation of a slab, 6 runs (84 to 95 atoms): 22 to 568 s each on 16 vCPUs (AMD EPYC, Intel Xeon).", "rev-vdW-DF2 single point on a slab, with a search for lower electronic states, 3 runs (84 to 95 atoms): 15 to 220 s each on 16 vCPUs (AMD EPYC).", "r²SCAN+rVV10 single point on a slab, with a search for lower electronic states, 2 runs (84 to 95 atoms): 85 to 97 s each on 16 vCPUs (AMD EPYC).", "optB88-vdW single point on a slab, with a search for lower electronic states, 2 runs (84 to 95 atoms): 29 to 126 s each on 16 vCPUs (AMD EPYC, Intel Xeon).", "RPBE single point on a slab, with a search for lower electronic states, 2 runs (84 to 95 atoms): 21 to 35 s each on 16 vCPUs (AMD EPYC).", "rev-vdW-DF2 force constants of an adsorbate by finite differences in the DFT code, 2 runs (95 atoms): 429 to 595 s each on 16 vCPUs (AMD EPYC)."]}